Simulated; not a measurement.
{"formula": "Sc2Cu4Zn5", "space_group": "Fmmm", "property": "relaxed structure and formation energy", "method": {"name": "r²SCAN", "program": "dft", "known_error": "On alloys and other crystals with few anions or none in our tests, it missed measured formation enthalpies by 0.05 eV per atom and volumes by 1.5% on average. Its competing phases and elements may have used any of our builds. Put on one zero, their energies agreed within 0.13 meV per atom in nine of ten, but about one magnetic run in fifty ended in another state."}, "notes": ["A learned potential took the relaxation's first steps, and DFT finished it. No distortion of lower symmetry was looked for, except any that an order of spins or orbitals brings, so the crystal may be unstable against one.", "The hull is built from a list of measured and predicted phases of these elements, in the same method. Most of those were relaxed by a learned potential and then loosely by DFT, which in a few left the potential's cell as it was.", "In our tests the cohesive energies of 22 transition metals missed by 0.4 eV per atom on average, and a compound carries its elements' errors in proportion.", "The states at the Fermi level are averaged over about 0.1 eV.", "A label such as Zn1 counts that element's sites, in the structure's order.", "The formation energy is relative to hcp Sc (ferromagnetic in r²SCAN, unlike the real metal; the moments lower that metal by about 40 meV per Sc atom), fcc Cu and hcp Zn.", "Our list of phases has no other structure of this formula, so none was compared."], "values": {"formation_energy_eV_per_atom": -0.218, "energy_above_hull_meV_per_atom": 66, "cohesive_energy_eV_per_atom": 3.04, "band_gap_eV": 0.0, "states_at_fermi_level_per_eV_per_atom": 0.36, "unenhanced_sommerfeld_coefficient_mJ_per_K2_per_mol_of_atoms": 0.84, "density_g_per_cm3": 6.64, "volume_Å3_per_atom": 15.26, "magnetic_order": "none", "dimensions_of_bonding": 3, "is_polar": false, "nearest_neighbours_Å": {"Zn–Zn": 2.42, "Cu–Zn": 2.44, "Sc–Cu": 2.83}, "neighbours": {"Sc": "6 Cu at 2.83 Å and 10 Zn (4 at 3.15, 4 at 3.16 and 2 at 3.21 Å)", "Cu": "5 Zn (2 at 2.44, 1 at 2.47 and 2 at 2.55 Å), 3 Cu (1 at 2.64 and 2 at 2.93 Å) and 3 Sc at 2.83 Å", "Zn1": "4 Zn at 2.42 Å, 4 Cu at 2.47 Å and 4 Sc at 3.21 Å [icosahedron]", "Zn2": "4 Zn (2 at 2.42 and 2 at 2.51 Å), 4 Cu at 2.55 Å and 4 Sc at 3.15 Å [icosahedron]", "Zn3": "4 Cu at 2.44 Å, 2 Zn at 2.51 Å and 4 Sc at 3.16 Å"}, "lowest_mixture_of_other_formulas": [{"formula": "Sc6Cu7Zn16", "space_group": "Fm-3m", "share_of_atoms": 0.588, "formation_energy_eV_per_atom": -0.318, "structure_is_by_analogy": true}, {"formula": "Sc2Cu7Zn3", "space_group": "Cm", "share_of_atoms": 0.318, "formation_energy_eV_per_atom": -0.251, "structure_is_from": "our own calculations"}, {"formula": "ScCu5Zn7", "space_group": "Imm2", "share_of_atoms": 0.095, "formation_energy_eV_per_atom": -0.186, "structure_is_from": "Alexandria"}], "energy_above_that_mixture_meV_per_atom": 66}, "structure": {"cell": {"a": 5.013, "b": 8.299, "c": 16.14}, "sites": [["Sc", "8i", 0, 0, 0.3758], ["Cu", "16m", 0, 0.1589, 0.1294], ["Zn", "4a", 0, 0, 0], ["Zn", "8e", 0.25, 0.25, 0], ["Zn", "8f", 0.25, 0.25, 0.25]], "relaxed_in": "r²SCAN", "before_relaxation": {"source": "a calculated one from the Alexandria database", "space_group": "Fmmm", "cell": {"a": 5.094, "b": 8.347, "c": 16.409}, "sites": [["Sc", "8i", 0, 0, 0.3741], ["Cu", "16m", 0, 0.1588, 0.1296], ["Zn", "4a", 0, 0, 0], ["Zn", "8e", 0.25, 0.25, 0], ["Zn", "8f", 0.25, 0.25, 0.25]]}}, "notes_on_the_results": {"notes": ["No lower state came from starting with parallel or opposed spins."]}, "run_times": {"relaxation_and_ground_state": ["The learned potential PET-MAD, first guess at the structure, which DFT may not use (11 atoms): 14 s on 4 vCPUs (Intel Xeon).", "r²SCAN single point, 6 runs (11 atoms): from 16 s (48 k-points, spin-polarised) to 45 s (240 k-points, spin-polarised, light settings) on 4 vCPUs, summing to 2.7 min.", "r²SCAN single point, 5 runs: from 9 s (11 atoms, 600 k-points) to 34 s (22 atoms, 120 k-points, spin-polarised, light settings) on 16 vCPUs, summing to 90 s.", "r²SCAN relaxation, 2 runs (11 atoms): 12 s (256 k-points, 5 steps) and 26 s (600 k-points, 4 steps) on 16 vCPUs.", "r²SCAN single point with band energies (11 atoms, 256 k-points, bands at 229 k-points): 13 s on 16 vCPUs (AMD EPYC).", "Together these used 49 vCPU-minutes."]}}